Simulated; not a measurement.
{"formula": "C14Cl10", "space_group": "P-1", "property": "relaxed structure and formation energy", "method": {"name": "r²SCAN+rVV10", "program": "dft", "known_error": "On crystals of molecules or chains in our tests, it missed measured formation enthalpies by 0.07 eV per atom and volumes by 3% on average. Its competing phases and elements may have used any of our builds. Put on one zero, their energies agreed within 0.13 meV per atom in nine of ten, but about one magnetic run in fifty ended in another state."}, "notes": ["The hull is built from a list of measured and predicted phases of these elements, in the same method. Most of those were relaxed by a learned potential and then loosely by DFT, which in a few left the potential's cell as it was.", "The cohesive energy is relative to free atoms, and not to free molecules.", "A label such as C1 counts that element's sites, in the structure's order.", "The formation energy is relative to graphite and Cl₂ molecules.", "Our list of phases has no other structure of this formula, so none was compared."], "caution": "Some of these results are doubtful; see the notes after them.", "values": {"formation_energy_eV_per_atom": -0.008, "energy_above_hull_meV_per_atom": 159, "cohesive_energy_eV_per_atom": 5.05, "band_gap_eV": 1.36, "gap_is_direct": false, "least_direct_gap_eV": 1.42, "density_g_per_cm3": 2.17, "volume_Å3_per_atom": 16.67, "magnetic_order": "none", "dimensions_of_bonding": 0, "is_polar": false, "nearest_neighbours_Å": {"C–C": 1.38, "C–Cl": 1.71}, "neighbours": {"C1, C2, C6, C7, C8, C9, C11, C12, C13 and C14": "2 C at 1.38 to 1.43 Å (120 to 121° apart) and 1 Cl at 1.71 to 1.72 Å", "C3, C4, C5 and C10": "3 C at 1.41 to 1.45 Å", "Cl1, Cl2, Cl3, Cl4, Cl5, Cl6, Cl7, Cl8, Cl9 and Cl10": "1 C at 1.71 to 1.72 Å"}, "lowest_mixture_of_other_formulas": [{"formula": "C2Cl6", "space_group": "Pnma", "share_of_atoms": 0.556, "formation_energy_eV_per_atom": -0.301, "structure_is_from": "the Materials Project"}, {"formula": "C", "share_of_atoms": 0.444}], "energy_above_that_mixture_meV_per_atom": 159}, "measured": ["Measured: volume 17.00 Å³/atom (100 K, diffraction)."], "structure": {"cell": {"a": 7.087, "b": 9.465, "c": 12.391, "alpha": 103.79, "beta": 97.51, "gamma": 87.88}, "sites": [["C", "2i", 0.1739, 0.3961, 0.2616], ["C", "2i", 0.1864, 0.1447, 0.3373], ["C", "2i", 0.2116, 0.2643, 0.1857], ["C", "2i", 0.2088, 0.1311, 0.2241], ["C", "2i", 0.2121, 0.4101, 0.3786], ["C", "2i", 0.224, 0.9954, 0.1448], ["C", "2i", 0.2357, 0.9907, 0.0337], ["C", "2i", 0.2388, 0.2541, 0.0718], ["C", "2i", 0.2441, 0.1207, -0.0032], ["C", "2i", 0.2302, 0.2766, 0.4173], ["C", "2i", 0.2301, 0.5445, 0.4617], ["C", "2i", 0.2766, 0.5465, 0.574], ["C", "2i", 0.2874, 0.2837, 0.5331], ["C", "2i", 0.3149, 0.4157, 0.6096], ["Cl", "2i", 0.0449, 0.5262, 0.2079], ["Cl", "2i", 0.0648, 0.0158, 0.3768], ["Cl", "2i", 0.2553, 0.8273, 0.9399], ["Cl", "2i", 0.2738, 0.1096, 0.8604], ["Cl", "2i", 0.2155, 0.7105, 0.428], ["Cl", "2i", 0.2517, 0.8341, 0.1852], ["Cl", "2i", 0.2902, 0.4043, 0.0258], ["Cl", "2i", 0.2997, 0.7083, 0.6725], ["Cl", "2i", 0.3517, 0.1296, 0.5797], ["Cl", "2i", 0.4093, 0.4243, 0.745]], "relaxed_in": "r²SCAN+rVV10", "before_relaxation": {"source": "a calculated one from the Materials Cloud three-dimensional crystals database, as copied in the data set Massive Atomic Diversity", "space_group": "P-1", "cell": {"a": 7.926, "b": 9.634, "c": 12.705, "alpha": 104.11, "beta": 96.81, "gamma": 90.17}, "sites": [["C", "2i", 0.1877, 0.3914, 0.2714], ["C", "2i", 0.1969, 0.1399, 0.3394], ["C", "2i", 0.2149, 0.2633, 0.1938], ["C", "2i", 0.2158, 0.1307, 0.2288], ["C", "2i", 0.2258, 0.4021, 0.3847], ["C", "2i", 0.2308, 0.9992, 0.1494], ["C", "2i", 0.2318, 0.9969, 0.0401], ["C", "2i", 0.2332, 0.2569, 0.0822], ["C", "2i", 0.2339, 0.1267, 0.0062], ["C", "2i", 0.2355, 0.2695, 0.4198], ["C", "2i", 0.25, 0.5341, 0.4668], ["C", "2i", 0.2781, 0.5356, 0.5769], ["C", "2i", 0.2791, 0.276, 0.5333], ["C", "2i", 0.2974, 0.4059, 0.6104], ["Cl", "2i", 0.0748, 0.522, 0.2268], ["Cl", "2i", 0.0931, 0.004, 0.3738], ["Cl", "2i", 0.2461, 0.8388, 0.9456], ["Cl", "2i", 0.2515, 0.1202, 0.8726], ["Cl", "2i", 0.2668, 0.6957, 0.4343], ["Cl", "2i", 0.27, 0.8421, 0.1867], ["Cl", "2i", 0.2761, 0.4077, 0.04], ["Cl", "2i", 0.3045, 0.6942, 0.674], ["Cl", "2i", 0.3349, 0.126, 0.5772], ["Cl", "2i", 0.3587, 0.4128, 0.7448]]}}, "notes_on_the_results": {"notes": ["DFT reaches this structure both by itself and after a learned potential has taken the relaxation's first steps. No distortion of lower symmetry was looked for, except any that an order of spins or orbitals brings, so the crystal may be unstable against one.", "The strongest bonds, judged by their lengths, form separate C₁₄Cl₁₀ groups, and the shortest contact between those is Cl–Cl at 3.22 Å.", "No moments survive from a start with parallel spins.", "The band gap is indirect, from a point near k = (−0.44, 0.33, 0.22) to the zone-boundary point k = (0, 0, 0.5). The least direct gap lies at a point near k = (−0.13, 0.09, 0.47). Here k is in the reciprocal axes of the conventional cell.", "In our tests on crystals of molecules, so narrow a gap in r²SCAN+rVV10 was typically 25 to 40% narrower than HSE06's, which may itself be too narrow."]}, "run_times": {"relaxation_and_ground_state": ["The learned potential PET-MAD, first guess at the structure, which DFT may not use (48 atoms): 31 s on 4 vCPUs (AMD EPYC).", "r²SCAN+rVV10 single point, 2 runs (48 atoms, 12 k-points, spin-polarised): 15 to 16 s each on 16 vCPUs (Intel Xeon).", "r²SCAN+rVV10 relaxation, 5 runs (48 atoms): from 15 s (18 k-points, 2 steps) to 58 s (12 k-points, 9 steps) on 16 vCPUs (Intel Xeon), summing to 2.6 min.", "r²SCAN+rVV10 single point with band energies, 3 runs (48 atoms, 18 k-points): from 31 s (bands at 15 k-points) to 52 s (bands at 84 k-points) on 16 vCPUs (Intel Xeon), summing to 2.0 min.", "Together these used 85 vCPU-minutes."]}}